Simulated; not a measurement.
{"formula": "La2CuFeO6", "space_group": "C2/m", "property": "electronic permittivity and Born charges", "method": {"name": "HSE06 perturbation theory, with the ions held, on the structure from r²SCAN+U (U = 2.5 eV on Fe), in its magnetic order", "program": "dft", "known_error": "In our tests of HSE06 on 15 magnetic insulators, beside four in which it gave no value or didn't finish, the electronic permittivity was typically 6% from the measured one, and no crystal's mean error was much over 10%, except in two compounds of Eu, whose values were 20 and 51% too high."}, "notes": ["The indices and the reflectance, at normal incidence, hold well below the gap and above the vibrations, and the polarisability is by Clausius and Mossotti's relation. A single permittivity is a mean over directions, and the single index and the reflectance follow from the mean electronic permittivity. The principal indices are listed lowest first, and the birefringence is their spread.", "Tensors have x along a and y in the plane of a and b, and a Born tensor is that of the atom at its site's listed position, with a row for each direction of the field. An element's sites are numbered in the structure's order.", "The structure's stability wasn't tested in HSE06.", "The remaining notes are on the crystal's structure and ground state.", "r²SCAN+U can choose the wrong magnetic order, or give one to a crystal that really has none."], "caution": "Some of these results are doubtful; see the notes after them.", "structure": {"cell": {"a": 9.537, "b": 5.476, "c": 5.555, "beta": 125.58}, "sites": [["La", "4i", 0.2506, 0, 0.7562], ["Cu", "2a", 0, 0, 0], ["Fe", "2d", 0, 0.5, 0.5], ["O", "4i", 0.251, 0, 0.3234], ["O", "8j", 0.0394, 0.2506, 0.7882]], "relaxed_in": "r²SCAN+U (U = 2.5 eV on Fe)", "starting_structure": "a calculated one from the Alexandria database"}, "values": {"electronic_permittivity": 8.19, "refractive_index": 2.86, "principal_refractive_indices": [2.816, 2.855, 2.915], "birefringence": 0.098, "reflectance_below_the_gap": 0.232, "electronic_polarisability_Å3_per_formula_unit": 19.9, "electronic_permittivity_tensor": [[8.2, 0, -0.28], [0, 8.15, 0], [-0.28, 0, 8.22]], "born_charges_e": [{"site": "La", "mean": 4.25, "tensor": [[4.22, 0, 0], [0, 4.17, 0], [-0.5, 0, 4.36]]}, {"site": "Cu", "mean": 2.89, "tensor": [[3.03, 0, 0.39], [0, 2.77, 0], [-0.51, 0, 2.86]]}, {"site": "Fe", "mean": 4.95, "tensor": [[4.95, 0, -0.18], [0, 4.81, 0], [0.1, 0, 5.1]]}, {"site": "O1", "mean": -2.75, "tensor": [[-3.13, 0, -0.79], [0, -2.04, 0], [-0.32, 0, -3.07]]}, {"site": "O2", "mean": -2.71, "tensor": [[-2.54, -0.39, 0.34], [-0.62, -2.96, 0.46], [0.51, 0.61, -2.63]]}]}, "ground_state": {"method": "r²SCAN+U", "program": "dft", "energy_above_hull_meV_per_atom": 0, "magnetic_order": "ferrimagnetic"}, "notes_on_the_results": {"notes": ["Where the gap without exact exchange is narrow or closed, as it is here, HSE06's electronic permittivity can be far off.", "The remaining notes are on the crystal's structure and ground state.", "The crystal has moments on Cu, which has no U, and in our tests on such compounds the gap in r²SCAN+U was typically a third of HSE06's."]}, "run_times": {"this_property": ["HSE06 single point (10 atoms, 4×4×4 k-mesh, spin-polarised): 30 s on 16 vCPUs (Intel Xeon).", "HSE06 DFPT permittivity and Born charges with their ground state (10 atoms, 4×4×4 k-mesh, further k-points of its own for the field's response, spin-polarised): 9.2 min on 16 vCPUs (AMD EPYC).", "Together these used 2.6 vCPU-hours."]}}